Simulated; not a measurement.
{"formula": "Ba2TiSnO6", "space_group": "Fm-3m", "property": "Bader charges", "method": {"name": "r²SCAN, with Bader's analysis of the density", "program": "our DFT code", "known_error": "In our tests on over 100 crystals, our DFT code's and VASP's mean charges of an element differed by 0.01 e in the median, and by about 0.3 e at most, in perchlorates, where our DFT code's match a calculation with all the electrons."}, "notes": ["A Bader charge is not an oxidation state: in a salt it's usually smaller, and in an alloy it also counts how the atoms share the space.", "Our own script averages the atoms' charges, and gives any maximum of the density on a bond between two like atoms of a non-metal or metalloid to those atoms.", "The values leave out spin–orbit coupling.", "The remaining notes are on the crystal's structure and ground state.", "In a wide-gap oxide of Ti, V, Nb, Ta, Mo or W, the gap in r²SCAN is typically 0 to 15% below the measured edge of absorption, by our tests."], "values": {"mean_charges_e": {"Ba": 1.58, "Ti": 2.34, "Sn": 2.54, "O": -1.34}, "mean_basin_volumes_Å3": {"Ba": 20.9, "Ti": 6.9, "Sn": 9.7, "O": 12.6}}, "structure": {"cell": {"a": 8.124}, "sites": [["Ba", "8c", 0.25, 0.25, 0.25], ["Ti", "4a", 0, 0, 0], ["Sn", "4b", 0.5, 0.5, 0.5], ["O", "24e", 0.2441, 0, 0]], "relaxed_in": "r²SCAN", "starting_structure": "a calculated one from the Alexandria database"}, "ground_state": {"method": "r²SCAN", "program": "our DFT code", "energy_above_hull_meV_per_atom": 0, "magnetic_order": "none"}, "run_times": {"this_property": ["Our DFT code, r²SCAN single point with Bader charges (10 atoms, 7×7×7 k-mesh): 7 s on 4 vCPUs (AMD EPYC)."]}}